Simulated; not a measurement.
{"series": "the N vacancy in a stack of HfO₂ on GaN(0001), by its depth at interface 2, the N face, (000-1), of GaN under HfO₂", "what_changes": "its depth, and with it the local bonds and strain, and the potential of any built-in field, which in a glass is an accident of this small cell", "about": "These values are gathered from the members' own records, and the series may have further members that aren't given here. A pair of members is compared in the methods that have both. The methods disagree on it if two put it in opposite orders, each by more than any stated margin, and it's otherwise too close to tell if one is within that margin. Signs are counted likewise. A percentage is null where the mean size is within the margin. Agreement between methods doesn't show that they're right.", "quantities": [{"quantity": "the level +3/+2, in eV over the valence edge of GaN", "methods_and_checks": ["Plane-wave PAW DFT, with waves that fade out about a cutoff of 510 eV and end at 561, the one k-point (¼, ¼, ¼) and 0.01 eV of Gaussian smearing. The meta-GGA r²SCAN and the screened hybrid HSE06 each relaxed all the atoms, at a fixed lattice. Each cell is a periodic stack of 200 to 350 atoms or so, and a charge's images are corrected for in a model of layered dielectrics. Each charge has the lowest form that a search found near that site with the charge kept at the defect. Where a level lies outside the stack's gap, one of its charges is only metastable, and may lie several eV over a form that gives its carrier to the bands. A layer's band edges are calculated apart, in the same functional on a k-mesh, and lined up by the potential at its inner atoms. They are the bulk material's, and lack a thin layer's confinement, though a monolayer's are those of the lone sheet. A crystal's have r²SCAN's shift from spin–orbit coupling, which nothing else has, and a glass's lie in the tails of its bands. Against 10 measured levels of dangling bonds at Si and SiC under SiO₂, HSE06 was 0.58 eV off on average (28% of the gap). That failed our check, as it did no better between like cases than predicting no change. On Si its +1/0 levels were on average 0.31 eV too low (28%), and its 0/−1 levels 0.13 eV too high (12%). On SiC those of a C adatom over a second-layer C, which may not be the measured centre, were 2.01 eV too high (62%). On the hollow site, which was tried afterwards, its +1/0 level was 0.43 eV too low (13%), and its 0/−1 level 0.92 eV too high (28%). Against 46 measured levels of main-group defects in bulk crystals, placed in the middle of such stacks' channels, HSE06 gave a value for 43, and was 0.13 eV off on average (7% of the gap). That missed our marks, but beat predicting no change between like cases. Against 24 measured levels of transition metals placed likewise, HSE06 was 0.18 eV off on average (13% of the gap). That passed our check. Against 9 measured levels in insulators, which are less surely assigned, HSE06 gave a value for 7, and was 0.54 eV off on average (8% of the insulator's calculated gap), mostly too low. That missed our marks, but beat predicting no change between like cases. Against 36 measured valence offsets at insulators, HSE06 was 0.73 eV off on average (36% of their size), mostly too low. That missed our marks, but beat predicting no change between like cases. HSE06's isotropic hyperfine couplings were a median of 22% from 9 measured ones. That missed our marks, but beat predicting no change between like cases."], "members": [{"member": "0.9 Å into the GaN from interface 2, the N face, (000-1), of GaN under HfO₂ (at N4, which was bonded to three Ga and one Hf)", "note": "In HSE06 these two charges are never the lowest together. In HSE06's charge +3 and +2 a neighbouring O has moved into the vacant site and left its own, which makes another defect. So a level between such a charge and another joins two different defects. In HSE06 these atoms have left their sites in the clean stack, by up to 2.4 Å: in charge +3 and +2, O233. The energies and levels of such a charge include that rearrangement.", "HSE06": 3.08, "HISS": 3.48, "TASK": 2.65, "r²SCAN": 2.44}, {"member": "3.5 Å into the GaN from interface 2, the N face, (000-1), of GaN under HfO₂ (at N34, which was bonded to four Ga)", "note": "In HSE06 these two charges are never the lowest together.", "HSE06": 0.85, "HISS": 1.28, "TASK": 0.34, "r²SCAN": 0.26}, {"member": "6.2 Å into the GaN from interface 2, the N face, (000-1), of GaN under HfO₂ (at N64, which was bonded to four Ga)", "note": "In HSE06 these two charges are never the lowest together.", "HSE06": 0.65, "HISS": 1.1, "TASK": 0.15, "r²SCAN": 0.06}], "agreement": {"margin": 0.05, "HISS against HSE06": {"on_each_member's_sign": {"agree": 3, "disagree": 0}, "on_each_pair's_order": {"agree": 3, "disagree": 0}, "mean_difference": 0.427, "mean_absolute_difference_as_percent_of_the_mean_size": 27.9, "mean_absolute_difference_in_changes_between_members_as_percent_of_their_mean_size": 2.1}, "TASK against HSE06": {"on_each_member's_sign": {"agree": 3, "disagree": 0}, "on_each_pair's_order": {"agree": 3, "disagree": 0}, "mean_difference": -0.48, "mean_absolute_difference_as_percent_of_the_mean_size": 31.4, "mean_absolute_difference_in_changes_between_members_as_percent_of_their_mean_size": 3.3}, "r²SCAN against HSE06": {"on_each_member's_sign": {"agree": 3, "disagree": 0}, "on_each_pair's_order": {"agree": 3, "disagree": 0}, "mean_difference": -0.607, "mean_absolute_difference_as_percent_of_the_mean_size": 39.7, "mean_absolute_difference_in_changes_between_members_as_percent_of_their_mean_size": 2.1}}}, {"quantity": "the level +2/+1, in eV over the valence edge of GaN", "methods_and_checks": ["Plane-wave PAW DFT, with waves that fade out about a cutoff of 510 eV and end at 561, the one k-point (¼, ¼, ¼) and 0.01 eV of Gaussian smearing. The meta-GGA r²SCAN and the screened hybrid HSE06 each relaxed all the atoms, at a fixed lattice. Each cell is a periodic stack of 200 to 350 atoms or so, and a charge's images are corrected for in a model of layered dielectrics. Each charge has the lowest form that a search found near that site with the charge kept at the defect. Where a level lies outside the stack's gap, one of its charges is only metastable, and may lie several eV over a form that gives its carrier to the bands. A layer's band edges are calculated apart, in the same functional on a k-mesh, and lined up by the potential at its inner atoms. They are the bulk material's, and lack a thin layer's confinement, though a monolayer's are those of the lone sheet. A crystal's have r²SCAN's shift from spin–orbit coupling, which nothing else has, and a glass's lie in the tails of its bands. Against 10 measured levels of dangling bonds at Si and SiC under SiO₂, HSE06 was 0.58 eV off on average (28% of the gap). That failed our check, as it did no better between like cases than predicting no change. On Si its +1/0 levels were on average 0.31 eV too low (28%), and its 0/−1 levels 0.13 eV too high (12%). On SiC those of a C adatom over a second-layer C, which may not be the measured centre, were 2.01 eV too high (62%). On the hollow site, which was tried afterwards, its +1/0 level was 0.43 eV too low (13%), and its 0/−1 level 0.92 eV too high (28%). Against 46 measured levels of main-group defects in bulk crystals, placed in the middle of such stacks' channels, HSE06 gave a value for 43, and was 0.13 eV off on average (7% of the gap). That missed our marks, but beat predicting no change between like cases. Against 24 measured levels of transition metals placed likewise, HSE06 was 0.18 eV off on average (13% of the gap). That passed our check. Against 9 measured levels in insulators, which are less surely assigned, HSE06 gave a value for 7, and was 0.54 eV off on average (8% of the insulator's calculated gap), mostly too low. That missed our marks, but beat predicting no change between like cases. Against 36 measured valence offsets at insulators, HSE06 was 0.73 eV off on average (36% of their size), mostly too low. That missed our marks, but beat predicting no change between like cases. HSE06's isotropic hyperfine couplings were a median of 22% from 9 measured ones. That missed our marks, but beat predicting no change between like cases."], "members": [{"member": "0.9 Å into the GaN from interface 2, the N face, (000-1), of GaN under HfO₂ (at N4, which was bonded to three Ga and one Hf)", "note": "In HSE06 these two charges are never the lowest together. In HSE06's charge +3 and +2 a neighbouring O has moved into the vacant site and left its own, which makes another defect. So a level between such a charge and another joins two different defects. In HSE06 these atoms have left their sites in the clean stack, by up to 2.4 Å: in charge +3 and +2, O233. The energies and levels of such a charge include that rearrangement.", "HSE06": 2.98, "HISS": 3.44, "TASK": 2.92, "r²SCAN": 2.4}, {"member": "3.5 Å into the GaN from interface 2, the N face, (000-1), of GaN under HfO₂ (at N34, which was bonded to four Ga)", "note": "In HSE06 these two charges are never the lowest together.", "HSE06": 0.72, "HISS": 1.17, "TASK": 0.15, "r²SCAN": 0.19}, {"member": "6.2 Å into the GaN from interface 2, the N face, (000-1), of GaN under HfO₂ (at N64, which was bonded to four Ga)", "note": "In HSE06 these two charges are never the lowest together.", "HSE06": 0.51, "HISS": 0.94, "TASK": -0.06, "r²SCAN": -0.01}], "agreement": {"margin": 0.05, "HISS against HSE06": {"on_each_member's_sign": {"agree": 3, "disagree": 0}, "on_each_pair's_order": {"agree": 3, "disagree": 0}, "mean_difference": 0.447, "mean_absolute_difference_as_percent_of_the_mean_size": 31.8, "mean_absolute_difference_in_changes_between_members_as_percent_of_their_mean_size": 1.2}, "TASK against HSE06": {"on_each_member's_sign": {"agree": 2, "disagree": 1}, "on_each_pair's_order": {"agree": 3, "disagree": 0}, "mean_difference": -0.4, "mean_absolute_difference_as_percent_of_the_mean_size": 28.5, "mean_absolute_difference_in_changes_between_members_as_percent_of_their_mean_size": 20.6}, "r²SCAN against HSE06": {"on_each_member's_sign": {"agree": 2, "disagree": 0, "too_close_to_tell": 1}, "on_each_pair's_order": {"agree": 3, "disagree": 0}, "mean_difference": -0.543, "mean_absolute_difference_as_percent_of_the_mean_size": 38.7, "mean_absolute_difference_in_changes_between_members_as_percent_of_their_mean_size": 2.4}}}, {"quantity": "the level +1/0, in eV over the valence edge of GaN", "methods_and_checks": ["Plane-wave PAW DFT, with waves that fade out about a cutoff of 510 eV and end at 561, the one k-point (¼, ¼, ¼) and 0.01 eV of Gaussian smearing. The meta-GGA r²SCAN and the screened hybrid HSE06 each relaxed all the atoms, at a fixed lattice. Each cell is a periodic stack of 200 to 350 atoms or so, and a charge's images are corrected for in a model of layered dielectrics. Each charge has the lowest form that a search found near that site with the charge kept at the defect. Where a level lies outside the stack's gap, one of its charges is only metastable, and may lie several eV over a form that gives its carrier to the bands. A layer's band edges are calculated apart, in the same functional on a k-mesh, and lined up by the potential at its inner atoms. They are the bulk material's, and lack a thin layer's confinement, though a monolayer's are those of the lone sheet. A crystal's have r²SCAN's shift from spin–orbit coupling, which nothing else has, and a glass's lie in the tails of its bands. Against 10 measured levels of dangling bonds at Si and SiC under SiO₂, HSE06 was 0.58 eV off on average (28% of the gap). That failed our check, as it did no better between like cases than predicting no change. On Si its +1/0 levels were on average 0.31 eV too low (28%), and its 0/−1 levels 0.13 eV too high (12%). On SiC those of a C adatom over a second-layer C, which may not be the measured centre, were 2.01 eV too high (62%). On the hollow site, which was tried afterwards, its +1/0 level was 0.43 eV too low (13%), and its 0/−1 level 0.92 eV too high (28%). Against 46 measured levels of main-group defects in bulk crystals, placed in the middle of such stacks' channels, HSE06 gave a value for 43, and was 0.13 eV off on average (7% of the gap). That missed our marks, but beat predicting no change between like cases. Against 24 measured levels of transition metals placed likewise, HSE06 was 0.18 eV off on average (13% of the gap). That passed our check. Against 9 measured levels in insulators, which are less surely assigned, HSE06 gave a value for 7, and was 0.54 eV off on average (8% of the insulator's calculated gap), mostly too low. That missed our marks, but beat predicting no change between like cases. Against 36 measured valence offsets at insulators, HSE06 was 0.73 eV off on average (36% of their size), mostly too low. That missed our marks, but beat predicting no change between like cases. HSE06's isotropic hyperfine couplings were a median of 22% from 9 measured ones. That missed our marks, but beat predicting no change between like cases."], "members": [{"member": "0.9 Å into the GaN from interface 2, the N face, (000-1), of GaN under HfO₂ (at N4, which was bonded to three Ga and one Hf)", "note": "In HSE06 these two charges are never the lowest together. In HSE06's charge +3 and +2 a neighbouring O has moved into the vacant site and left its own, which makes another defect. So a level between such a charge and another joins two different defects. In HSE06 these atoms have left their sites in the clean stack, by up to 2.4 Å: in charge +3 and +2, O233. The energies and levels of such a charge include that rearrangement.", "HSE06": 2.87, "HISS": 3.35, "TASK": 2.34, "r²SCAN": 2.18}, {"member": "3.5 Å into the GaN from interface 2, the N face, (000-1), of GaN under HfO₂ (at N34, which was bonded to four Ga)", "note": "In HSE06 these two charges are never the lowest together.", "HSE06": 3.27, "HISS": 3.85, "TASK": 2.77, "r²SCAN": 2.59}, {"member": "6.2 Å into the GaN from interface 2, the N face, (000-1), of GaN under HfO₂ (at N64, which was bonded to four Ga)", "HSE06": 3.09, "HISS": 3.62, "TASK": 2.65, "r²SCAN": 2.42}], "agreement": {"margin": 0.05, "HISS against HSE06": {"on_each_member's_sign": {"agree": 3, "disagree": 0}, "on_each_pair's_order": {"agree": 3, "disagree": 0}, "mean_difference": 0.53, "mean_absolute_difference_as_percent_of_the_mean_size": 17.2, "mean_absolute_difference_in_changes_between_members_as_percent_of_their_mean_size": 25.0}, "TASK against HSE06": {"on_each_member's_sign": {"agree": 3, "disagree": 0}, "on_each_pair's_order": {"agree": 3, "disagree": 0}, "mean_difference": -0.49, "mean_absolute_difference_as_percent_of_the_mean_size": 15.9, "mean_absolute_difference_in_changes_between_members_as_percent_of_their_mean_size": 22.5}, "r²SCAN against HSE06": {"on_each_member's_sign": {"agree": 3, "disagree": 0}, "on_each_pair's_order": {"agree": 3, "disagree": 0}, "mean_difference": -0.68, "mean_absolute_difference_as_percent_of_the_mean_size": 22.1, "mean_absolute_difference_in_changes_between_members_as_percent_of_their_mean_size": 5.0}}}, {"quantity": "the level 0/−1, in eV over the valence edge of GaN", "methods_and_checks": ["Plane-wave PAW DFT, with waves that fade out about a cutoff of 510 eV and end at 561, the one k-point (¼, ¼, ¼) and 0.01 eV of Gaussian smearing. The meta-GGA r²SCAN and the screened hybrid HSE06 each relaxed all the atoms, at a fixed lattice. Each cell is a periodic stack of 200 to 350 atoms or so, and a charge's images are corrected for in a model of layered dielectrics. Each charge has the lowest form that a search found near that site with the charge kept at the defect. Where a level lies outside the stack's gap, one of its charges is only metastable, and may lie several eV over a form that gives its carrier to the bands. A layer's band edges are calculated apart, in the same functional on a k-mesh, and lined up by the potential at its inner atoms. They are the bulk material's, and lack a thin layer's confinement, though a monolayer's are those of the lone sheet. A crystal's have r²SCAN's shift from spin–orbit coupling, which nothing else has, and a glass's lie in the tails of its bands. Against 10 measured levels of dangling bonds at Si and SiC under SiO₂, HSE06 was 0.58 eV off on average (28% of the gap). That failed our check, as it did no better between like cases than predicting no change. On Si its +1/0 levels were on average 0.31 eV too low (28%), and its 0/−1 levels 0.13 eV too high (12%). On SiC those of a C adatom over a second-layer C, which may not be the measured centre, were 2.01 eV too high (62%). On the hollow site, which was tried afterwards, its +1/0 level was 0.43 eV too low (13%), and its 0/−1 level 0.92 eV too high (28%). Against 46 measured levels of main-group defects in bulk crystals, placed in the middle of such stacks' channels, HSE06 gave a value for 43, and was 0.13 eV off on average (7% of the gap). That missed our marks, but beat predicting no change between like cases. Against 24 measured levels of transition metals placed likewise, HSE06 was 0.18 eV off on average (13% of the gap). That passed our check. Against 9 measured levels in insulators, which are less surely assigned, HSE06 gave a value for 7, and was 0.54 eV off on average (8% of the insulator's calculated gap), mostly too low. That missed our marks, but beat predicting no change between like cases. Against 36 measured valence offsets at insulators, HSE06 was 0.73 eV off on average (36% of their size), mostly too low. That missed our marks, but beat predicting no change between like cases. HSE06's isotropic hyperfine couplings were a median of 22% from 9 measured ones. That missed our marks, but beat predicting no change between like cases."], "members": [{"member": "0.9 Å into the GaN from interface 2, the N face, (000-1), of GaN under HfO₂ (at N4, which was bonded to three Ga and one Hf)", "note": "In HSE06 these two charges are never the lowest together. In HSE06's charge +3 and +2 a neighbouring O has moved into the vacant site and left its own, which makes another defect. So a level between such a charge and another joins two different defects. In HSE06 these atoms have left their sites in the clean stack, by up to 2.4 Å: in charge +3 and +2, O233. The energies and levels of such a charge include that rearrangement.", "HSE06": 2.66, "HISS": 3.09, "TASK": 2.3, "r²SCAN": 2.08}, {"member": "3.5 Å into the GaN from interface 2, the N face, (000-1), of GaN under HfO₂ (at N34, which was bonded to four Ga)", "note": "In HSE06 these two charges are never the lowest together.", "HSE06": 3.04, "HISS": 3.56, "TASK": 2.54, "r²SCAN": 2.45}, {"member": "6.2 Å into the GaN from interface 2, the N face, (000-1), of GaN under HfO₂ (at N64, which was bonded to four Ga)", "HSE06": 3.09, "HISS": 3.61, "TASK": 2.65, "r²SCAN": 2.51}], "agreement": {"margin": 0.05, "HISS against HSE06": {"on_each_member's_sign": {"agree": 3, "disagree": 0}, "on_each_pair's_order": {"agree": 2, "disagree": 0, "too_close_to_tell": 1}, "mean_difference": 0.49, "mean_absolute_difference_as_percent_of_the_mean_size": 16.7, "mean_absolute_difference_in_changes_between_members_as_percent_of_their_mean_size": 20.9}, "TASK against HSE06": {"on_each_member's_sign": {"agree": 3, "disagree": 0}, "on_each_pair's_order": {"agree": 2, "disagree": 0, "too_close_to_tell": 1}, "mean_difference": -0.433, "mean_absolute_difference_as_percent_of_the_mean_size": 14.8, "mean_absolute_difference_in_changes_between_members_as_percent_of_their_mean_size": 32.6}, "r²SCAN against HSE06": {"on_each_member's_sign": {"agree": 3, "disagree": 0}, "on_each_pair's_order": {"agree": 2, "disagree": 0, "too_close_to_tell": 1}, "mean_difference": -0.583, "mean_absolute_difference_as_percent_of_the_mean_size": 19.9, "mean_absolute_difference_in_changes_between_members_as_percent_of_their_mean_size": 2.3}}}, {"quantity": "the formation energy of charge +3, in eV, with atoms exchanged with their elements and the Fermi level at the valence edge of GaN", "methods_and_checks": ["Plane-wave PAW DFT, with waves that fade out about a cutoff of 510 eV and end at 561, the one k-point (¼, ¼, ¼) and 0.01 eV of Gaussian smearing. The meta-GGA r²SCAN and the screened hybrid HSE06 each relaxed all the atoms, at a fixed lattice. Each cell is a periodic stack of 200 to 350 atoms or so, and a charge's images are corrected for in a model of layered dielectrics. Each charge has the lowest form that a search found near that site with the charge kept at the defect. Where a level lies outside the stack's gap, one of its charges is only metastable, and may lie several eV over a form that gives its carrier to the bands. A layer's band edges are calculated apart, in the same functional on a k-mesh, and lined up by the potential at its inner atoms. They are the bulk material's, and lack a thin layer's confinement, though a monolayer's are those of the lone sheet. A crystal's have r²SCAN's shift from spin–orbit coupling, which nothing else has, and a glass's lie in the tails of its bands. Against 10 measured levels of dangling bonds at Si and SiC under SiO₂, HSE06 was 0.58 eV off on average (28% of the gap). That failed our check, as it did no better between like cases than predicting no change. On Si its +1/0 levels were on average 0.31 eV too low (28%), and its 0/−1 levels 0.13 eV too high (12%). On SiC those of a C adatom over a second-layer C, which may not be the measured centre, were 2.01 eV too high (62%). On the hollow site, which was tried afterwards, its +1/0 level was 0.43 eV too low (13%), and its 0/−1 level 0.92 eV too high (28%). Against 46 measured levels of main-group defects in bulk crystals, placed in the middle of such stacks' channels, HSE06 gave a value for 43, and was 0.13 eV off on average (7% of the gap). That missed our marks, but beat predicting no change between like cases. Against 24 measured levels of transition metals placed likewise, HSE06 was 0.18 eV off on average (13% of the gap). That passed our check. Against 9 measured levels in insulators, which are less surely assigned, HSE06 gave a value for 7, and was 0.54 eV off on average (8% of the insulator's calculated gap), mostly too low. That missed our marks, but beat predicting no change between like cases. Against 36 measured valence offsets at insulators, HSE06 was 0.73 eV off on average (36% of their size), mostly too low. That missed our marks, but beat predicting no change between like cases. HSE06's isotropic hyperfine couplings were a median of 22% from 9 measured ones. That missed our marks, but beat predicting no change between like cases."], "members": [{"member": "0.9 Å into the GaN from interface 2, the N face, (000-1), of GaN under HfO₂ (at N4, which was bonded to three Ga and one Hf)", "note": "In HSE06's charge +3 and +2 a neighbouring O has moved into the vacant site and left its own, which makes another defect. So a level between such a charge and another joins two different defects. In HSE06 these atoms have left their sites in the clean stack, by up to 2.4 Å: in charge +3 and +2, O233. The energies and levels of such a charge include that rearrangement.", "HSE06": -5.37, "HISS": -6.33, "r²SCAN": -3.34}, {"member": "3.5 Å into the GaN from interface 2, the N face, (000-1), of GaN under HfO₂ (at N34, which was bonded to four Ga)", "HSE06": -0.86, "HISS": -1.8, "r²SCAN": 1.03}, {"member": "6.2 Å into the GaN from interface 2, the N face, (000-1), of GaN under HfO₂ (at N64, which was bonded to four Ga)", "HSE06": -0.11, "HISS": -1.0, "r²SCAN": 1.75}], "agreement": {"margin": 0.05, "all methods": {"on_each_member's_sign": {"agree": 1, "disagree": 2}, "on_each_pair's_order": {"agree": 3, "disagree": 0}}, "HISS against HSE06": {"on_each_member's_sign": {"agree": 3, "disagree": 0}, "on_each_pair's_order": {"agree": 3, "disagree": 0}, "mean_difference": -0.93, "mean_absolute_difference_as_percent_of_the_mean_size": 44.0, "mean_absolute_difference_in_changes_between_members_as_percent_of_their_mean_size": 1.3}, "r²SCAN against HSE06": {"on_each_member's_sign": {"agree": 1, "disagree": 2}, "on_each_pair's_order": {"agree": 3, "disagree": 0}, "mean_difference": 1.93, "mean_absolute_difference_as_percent_of_the_mean_size": 91.2, "mean_absolute_difference_in_changes_between_members_as_percent_of_their_mean_size": 3.2}}}, {"quantity": "the formation energy of charge +2, in eV, with atoms exchanged with their elements and the Fermi level at the valence edge of GaN", "methods_and_checks": ["Plane-wave PAW DFT, with waves that fade out about a cutoff of 510 eV and end at 561, the one k-point (¼, ¼, ¼) and 0.01 eV of Gaussian smearing. The meta-GGA r²SCAN and the screened hybrid HSE06 each relaxed all the atoms, at a fixed lattice. Each cell is a periodic stack of 200 to 350 atoms or so, and a charge's images are corrected for in a model of layered dielectrics. Each charge has the lowest form that a search found near that site with the charge kept at the defect. Where a level lies outside the stack's gap, one of its charges is only metastable, and may lie several eV over a form that gives its carrier to the bands. A layer's band edges are calculated apart, in the same functional on a k-mesh, and lined up by the potential at its inner atoms. They are the bulk material's, and lack a thin layer's confinement, though a monolayer's are those of the lone sheet. A crystal's have r²SCAN's shift from spin–orbit coupling, which nothing else has, and a glass's lie in the tails of its bands. Against 10 measured levels of dangling bonds at Si and SiC under SiO₂, HSE06 was 0.58 eV off on average (28% of the gap). That failed our check, as it did no better between like cases than predicting no change. On Si its +1/0 levels were on average 0.31 eV too low (28%), and its 0/−1 levels 0.13 eV too high (12%). On SiC those of a C adatom over a second-layer C, which may not be the measured centre, were 2.01 eV too high (62%). On the hollow site, which was tried afterwards, its +1/0 level was 0.43 eV too low (13%), and its 0/−1 level 0.92 eV too high (28%). Against 46 measured levels of main-group defects in bulk crystals, placed in the middle of such stacks' channels, HSE06 gave a value for 43, and was 0.13 eV off on average (7% of the gap). That missed our marks, but beat predicting no change between like cases. Against 24 measured levels of transition metals placed likewise, HSE06 was 0.18 eV off on average (13% of the gap). That passed our check. Against 9 measured levels in insulators, which are less surely assigned, HSE06 gave a value for 7, and was 0.54 eV off on average (8% of the insulator's calculated gap), mostly too low. That missed our marks, but beat predicting no change between like cases. Against 36 measured valence offsets at insulators, HSE06 was 0.73 eV off on average (36% of their size), mostly too low. That missed our marks, but beat predicting no change between like cases. HSE06's isotropic hyperfine couplings were a median of 22% from 9 measured ones. That missed our marks, but beat predicting no change between like cases."], "members": [{"member": "0.9 Å into the GaN from interface 2, the N face, (000-1), of GaN under HfO₂ (at N4, which was bonded to three Ga and one Hf)", "note": "In HSE06's charge +3 and +2 a neighbouring O has moved into the vacant site and left its own, which makes another defect. So a level between such a charge and another joins two different defects. In HSE06 these atoms have left their sites in the clean stack, by up to 2.4 Å: in charge +3 and +2, O233. The energies and levels of such a charge include that rearrangement.", "HSE06": -2.29, "HISS": -2.85, "r²SCAN": -0.9}, {"member": "3.5 Å into the GaN from interface 2, the N face, (000-1), of GaN under HfO₂ (at N34, which was bonded to four Ga)", "HSE06": 0.0, "HISS": -0.52, "r²SCAN": 1.29}, {"member": "6.2 Å into the GaN from interface 2, the N face, (000-1), of GaN under HfO₂ (at N64, which was bonded to four Ga)", "HSE06": 0.55, "HISS": 0.09, "r²SCAN": 1.82}], "agreement": {"margin": 0.05, "all methods": {"on_each_member's_sign": {"agree": 2, "disagree": 1}, "on_each_pair's_order": {"agree": 3, "disagree": 0}}, "HISS against HSE06": {"on_each_member's_sign": {"agree": 2, "disagree": 0, "too_close_to_tell": 1}, "on_each_pair's_order": {"agree": 3, "disagree": 0}, "mean_difference": -0.513, "mean_absolute_difference_as_percent_of_the_mean_size": 54.2, "mean_absolute_difference_in_changes_between_members_as_percent_of_their_mean_size": 3.5}, "r²SCAN against HSE06": {"on_each_member's_sign": {"agree": 2, "disagree": 0, "too_close_to_tell": 1}, "on_each_pair's_order": {"agree": 3, "disagree": 0}, "mean_difference": 1.32, "mean_absolute_difference_as_percent_of_the_mean_size": 139.1, "mean_absolute_difference_in_changes_between_members_as_percent_of_their_mean_size": 4.2}}}, {"quantity": "the formation energy of charge +1, in eV, with atoms exchanged with their elements and the Fermi level at the valence edge of GaN", "methods_and_checks": ["Plane-wave PAW DFT, with waves that fade out about a cutoff of 510 eV and end at 561, the one k-point (¼, ¼, ¼) and 0.01 eV of Gaussian smearing. The meta-GGA r²SCAN and the screened hybrid HSE06 each relaxed all the atoms, at a fixed lattice. Each cell is a periodic stack of 200 to 350 atoms or so, and a charge's images are corrected for in a model of layered dielectrics. Each charge has the lowest form that a search found near that site with the charge kept at the defect. Where a level lies outside the stack's gap, one of its charges is only metastable, and may lie several eV over a form that gives its carrier to the bands. A layer's band edges are calculated apart, in the same functional on a k-mesh, and lined up by the potential at its inner atoms. They are the bulk material's, and lack a thin layer's confinement, though a monolayer's are those of the lone sheet. A crystal's have r²SCAN's shift from spin–orbit coupling, which nothing else has, and a glass's lie in the tails of its bands. Against 10 measured levels of dangling bonds at Si and SiC under SiO₂, HSE06 was 0.58 eV off on average (28% of the gap). That failed our check, as it did no better between like cases than predicting no change. On Si its +1/0 levels were on average 0.31 eV too low (28%), and its 0/−1 levels 0.13 eV too high (12%). On SiC those of a C adatom over a second-layer C, which may not be the measured centre, were 2.01 eV too high (62%). On the hollow site, which was tried afterwards, its +1/0 level was 0.43 eV too low (13%), and its 0/−1 level 0.92 eV too high (28%). Against 46 measured levels of main-group defects in bulk crystals, placed in the middle of such stacks' channels, HSE06 gave a value for 43, and was 0.13 eV off on average (7% of the gap). That missed our marks, but beat predicting no change between like cases. Against 24 measured levels of transition metals placed likewise, HSE06 was 0.18 eV off on average (13% of the gap). That passed our check. Against 9 measured levels in insulators, which are less surely assigned, HSE06 gave a value for 7, and was 0.54 eV off on average (8% of the insulator's calculated gap), mostly too low. That missed our marks, but beat predicting no change between like cases. Against 36 measured valence offsets at insulators, HSE06 was 0.73 eV off on average (36% of their size), mostly too low. That missed our marks, but beat predicting no change between like cases. HSE06's isotropic hyperfine couplings were a median of 22% from 9 measured ones. That missed our marks, but beat predicting no change between like cases."], "members": [{"member": "0.9 Å into the GaN from interface 2, the N face, (000-1), of GaN under HfO₂ (at N4, which was bonded to three Ga and one Hf)", "note": "In HSE06's charge +3 and +2 a neighbouring O has moved into the vacant site and left its own, which makes another defect. So a level between such a charge and another joins two different defects. In HSE06 these atoms have left their sites in the clean stack, by up to 2.4 Å: in charge +3 and +2, O233. The energies and levels of such a charge include that rearrangement.", "r²SCAN": 1.5}, {"member": "3.5 Å into the GaN from interface 2, the N face, (000-1), of GaN under HfO₂ (at N34, which was bonded to four Ga)", "HSE06": 0.72, "HISS": 0.64, "r²SCAN": 1.48}, {"member": "6.2 Å into the GaN from interface 2, the N face, (000-1), of GaN under HfO₂ (at N64, which was bonded to four Ga)", "HSE06": 1.05, "HISS": 1.04, "r²SCAN": 1.81}]}, {"quantity": "the formation energy of charge 0, in eV, with atoms exchanged with their elements", "methods_and_checks": ["Plane-wave PAW DFT, with waves that fade out about a cutoff of 510 eV and end at 561, the one k-point (¼, ¼, ¼) and 0.01 eV of Gaussian smearing. The meta-GGA r²SCAN and the screened hybrid HSE06 each relaxed all the atoms, at a fixed lattice. Each cell is a periodic stack of 200 to 350 atoms or so, and a charge's images are corrected for in a model of layered dielectrics. Each charge has the lowest form that a search found near that site with the charge kept at the defect. Where a level lies outside the stack's gap, one of its charges is only metastable, and may lie several eV over a form that gives its carrier to the bands. A layer's band edges are calculated apart, in the same functional on a k-mesh, and lined up by the potential at its inner atoms. They are the bulk material's, and lack a thin layer's confinement, though a monolayer's are those of the lone sheet. A crystal's have r²SCAN's shift from spin–orbit coupling, which nothing else has, and a glass's lie in the tails of its bands. Against 10 measured levels of dangling bonds at Si and SiC under SiO₂, HSE06 was 0.58 eV off on average (28% of the gap). That failed our check, as it did no better between like cases than predicting no change. On Si its +1/0 levels were on average 0.31 eV too low (28%), and its 0/−1 levels 0.13 eV too high (12%). On SiC those of a C adatom over a second-layer C, which may not be the measured centre, were 2.01 eV too high (62%). On the hollow site, which was tried afterwards, its +1/0 level was 0.43 eV too low (13%), and its 0/−1 level 0.92 eV too high (28%). Against 46 measured levels of main-group defects in bulk crystals, placed in the middle of such stacks' channels, HSE06 gave a value for 43, and was 0.13 eV off on average (7% of the gap). That missed our marks, but beat predicting no change between like cases. Against 24 measured levels of transition metals placed likewise, HSE06 was 0.18 eV off on average (13% of the gap). That passed our check. Against 9 measured levels in insulators, which are less surely assigned, HSE06 gave a value for 7, and was 0.54 eV off on average (8% of the insulator's calculated gap), mostly too low. That missed our marks, but beat predicting no change between like cases. Against 36 measured valence offsets at insulators, HSE06 was 0.73 eV off on average (36% of their size), mostly too low. That missed our marks, but beat predicting no change between like cases. HSE06's isotropic hyperfine couplings were a median of 22% from 9 measured ones. That missed our marks, but beat predicting no change between like cases."], "members": [{"member": "0.9 Å into the GaN from interface 2, the N face, (000-1), of GaN under HfO₂ (at N4, which was bonded to three Ga and one Hf)", "note": "In HSE06's charge +3 and +2 a neighbouring O has moved into the vacant site and left its own, which makes another defect. So a level between such a charge and another joins two different defects. In HSE06 these atoms have left their sites in the clean stack, by up to 2.4 Å: in charge +3 and +2, O233. The energies and levels of such a charge include that rearrangement.", "HSE06": 3.56, "HISS": 3.93, "r²SCAN": 3.68}, {"member": "3.5 Å into the GaN from interface 2, the N face, (000-1), of GaN under HfO₂ (at N34, which was bonded to four Ga)", "HSE06": 3.99, "HISS": 4.5, "r²SCAN": 4.08}, {"member": "6.2 Å into the GaN from interface 2, the N face, (000-1), of GaN under HfO₂ (at N64, which was bonded to four Ga)", "HSE06": 4.14, "HISS": 4.66, "r²SCAN": 4.23}], "agreement": {"margin": 0.05, "all methods": {"on_each_member's_sign": {"agree": 3, "disagree": 0}, "on_each_pair's_order": {"agree": 3, "disagree": 0}}, "HISS against HSE06": {"on_each_member's_sign": {"agree": 3, "disagree": 0}, "on_each_pair's_order": {"agree": 3, "disagree": 0}, "mean_difference": 0.467, "mean_absolute_difference_as_percent_of_the_mean_size": 12.0, "mean_absolute_difference_in_changes_between_members_as_percent_of_their_mean_size": 25.9}, "r²SCAN against HSE06": {"on_each_member's_sign": {"agree": 3, "disagree": 0}, "on_each_pair's_order": {"agree": 3, "disagree": 0}, "mean_difference": 0.1, "mean_absolute_difference_as_percent_of_the_mean_size": 2.6, "mean_absolute_difference_in_changes_between_members_as_percent_of_their_mean_size": 5.2}}}, {"quantity": "the formation energy of charge −1, in eV, with atoms exchanged with their elements and the Fermi level at the valence edge of GaN", "methods_and_checks": ["Plane-wave PAW DFT, with waves that fade out about a cutoff of 510 eV and end at 561, the one k-point (¼, ¼, ¼) and 0.01 eV of Gaussian smearing. The meta-GGA r²SCAN and the screened hybrid HSE06 each relaxed all the atoms, at a fixed lattice. Each cell is a periodic stack of 200 to 350 atoms or so, and a charge's images are corrected for in a model of layered dielectrics. Each charge has the lowest form that a search found near that site with the charge kept at the defect. Where a level lies outside the stack's gap, one of its charges is only metastable, and may lie several eV over a form that gives its carrier to the bands. A layer's band edges are calculated apart, in the same functional on a k-mesh, and lined up by the potential at its inner atoms. They are the bulk material's, and lack a thin layer's confinement, though a monolayer's are those of the lone sheet. A crystal's have r²SCAN's shift from spin–orbit coupling, which nothing else has, and a glass's lie in the tails of its bands. Against 10 measured levels of dangling bonds at Si and SiC under SiO₂, HSE06 was 0.58 eV off on average (28% of the gap). That failed our check, as it did no better between like cases than predicting no change. On Si its +1/0 levels were on average 0.31 eV too low (28%), and its 0/−1 levels 0.13 eV too high (12%). On SiC those of a C adatom over a second-layer C, which may not be the measured centre, were 2.01 eV too high (62%). On the hollow site, which was tried afterwards, its +1/0 level was 0.43 eV too low (13%), and its 0/−1 level 0.92 eV too high (28%). Against 46 measured levels of main-group defects in bulk crystals, placed in the middle of such stacks' channels, HSE06 gave a value for 43, and was 0.13 eV off on average (7% of the gap). That missed our marks, but beat predicting no change between like cases. Against 24 measured levels of transition metals placed likewise, HSE06 was 0.18 eV off on average (13% of the gap). That passed our check. Against 9 measured levels in insulators, which are less surely assigned, HSE06 gave a value for 7, and was 0.54 eV off on average (8% of the insulator's calculated gap), mostly too low. That missed our marks, but beat predicting no change between like cases. Against 36 measured valence offsets at insulators, HSE06 was 0.73 eV off on average (36% of their size), mostly too low. That missed our marks, but beat predicting no change between like cases. HSE06's isotropic hyperfine couplings were a median of 22% from 9 measured ones. That missed our marks, but beat predicting no change between like cases."], "members": [{"member": "0.9 Å into the GaN from interface 2, the N face, (000-1), of GaN under HfO₂ (at N4, which was bonded to three Ga and one Hf)", "note": "In HSE06's charge +3 and +2 a neighbouring O has moved into the vacant site and left its own, which makes another defect. So a level between such a charge and another joins two different defects. In HSE06 these atoms have left their sites in the clean stack, by up to 2.4 Å: in charge +3 and +2, O233. The energies and levels of such a charge include that rearrangement.", "HSE06": 6.21, "HISS": 7.02, "r²SCAN": 5.76}, {"member": "3.5 Å into the GaN from interface 2, the N face, (000-1), of GaN under HfO₂ (at N34, which was bonded to four Ga)", "HSE06": 7.02, "HISS": 8.05, "r²SCAN": 6.53}, {"member": "6.2 Å into the GaN from interface 2, the N face, (000-1), of GaN under HfO₂ (at N64, which was bonded to four Ga)", "HSE06": 7.23, "HISS": 8.26, "r²SCAN": 6.74}], "agreement": {"margin": 0.05, "all methods": {"on_each_member's_sign": {"agree": 3, "disagree": 0}, "on_each_pair's_order": {"agree": 3, "disagree": 0}}, "HISS against HSE06": {"on_each_member's_sign": {"agree": 3, "disagree": 0}, "on_each_pair's_order": {"agree": 3, "disagree": 0}, "mean_difference": 0.957, "mean_absolute_difference_as_percent_of_the_mean_size": 14.0, "mean_absolute_difference_in_changes_between_members_as_percent_of_their_mean_size": 21.6}, "r²SCAN against HSE06": {"on_each_member's_sign": {"agree": 3, "disagree": 0}, "on_each_pair's_order": {"agree": 3, "disagree": 0}, "mean_difference": -0.477, "mean_absolute_difference_as_percent_of_the_mean_size": 7.0, "mean_absolute_difference_in_changes_between_members_as_percent_of_their_mean_size": 3.9}}}, {"quantity": "the level +3/+1, in eV over the valence edge of GaN", "methods_and_checks": ["Plane-wave PAW DFT, with waves that fade out about a cutoff of 510 eV and end at 561, the one k-point (¼, ¼, ¼) and 0.01 eV of Gaussian smearing. The meta-GGA r²SCAN and the screened hybrid HSE06 each relaxed all the atoms, at a fixed lattice. Each cell is a periodic stack of 200 to 350 atoms or so, and a charge's images are corrected for in a model of layered dielectrics. Each charge has the lowest form that a search found near that site with the charge kept at the defect. Where a level lies outside the stack's gap, one of its charges is only metastable, and may lie several eV over a form that gives its carrier to the bands. A layer's band edges are calculated apart, in the same functional on a k-mesh, and lined up by the potential at its inner atoms. They are the bulk material's, and lack a thin layer's confinement, though a monolayer's are those of the lone sheet. A crystal's have r²SCAN's shift from spin–orbit coupling, which nothing else has, and a glass's lie in the tails of its bands. Against 10 measured levels of dangling bonds at Si and SiC under SiO₂, HSE06 was 0.58 eV off on average (28% of the gap). That failed our check, as it did no better between like cases than predicting no change. On Si its +1/0 levels were on average 0.31 eV too low (28%), and its 0/−1 levels 0.13 eV too high (12%). On SiC those of a C adatom over a second-layer C, which may not be the measured centre, were 2.01 eV too high (62%). On the hollow site, which was tried afterwards, its +1/0 level was 0.43 eV too low (13%), and its 0/−1 level 0.92 eV too high (28%). Against 46 measured levels of main-group defects in bulk crystals, placed in the middle of such stacks' channels, HSE06 gave a value for 43, and was 0.13 eV off on average (7% of the gap). That missed our marks, but beat predicting no change between like cases. Against 24 measured levels of transition metals placed likewise, HSE06 was 0.18 eV off on average (13% of the gap). That passed our check. Against 9 measured levels in insulators, which are less surely assigned, HSE06 gave a value for 7, and was 0.54 eV off on average (8% of the insulator's calculated gap), mostly too low. That missed our marks, but beat predicting no change between like cases. Against 36 measured valence offsets at insulators, HSE06 was 0.73 eV off on average (36% of their size), mostly too low. That missed our marks, but beat predicting no change between like cases. HSE06's isotropic hyperfine couplings were a median of 22% from 9 measured ones. That missed our marks, but beat predicting no change between like cases."], "members": [{"member": "3.5 Å into the GaN from interface 2, the N face, (000-1), of GaN under HfO₂ (at N34, which was bonded to four Ga)", "HSE06": 0.79, "HISS": 1.22, "TASK": 0.24, "r²SCAN": 0.23}, {"member": "6.2 Å into the GaN from interface 2, the N face, (000-1), of GaN under HfO₂ (at N64, which was bonded to four Ga)", "HSE06": 0.58, "HISS": 1.02, "TASK": 0.04, "r²SCAN": 0.03}], "agreement": {"margin": 0.05, "HISS against HSE06": {"on_each_member's_sign": {"agree": 2, "disagree": 0}, "on_each_pair's_order": {"agree": 1, "disagree": 0}, "mean_difference": 0.435, "mean_absolute_difference_as_percent_of_the_mean_size": 63.5, "mean_absolute_difference_in_changes_between_members_as_percent_of_their_mean_size": 4.8}, "TASK against HSE06": {"on_each_member's_sign": {"agree": 1, "disagree": 0, "too_close_to_tell": 1}, "on_each_pair's_order": {"agree": 1, "disagree": 0}, "mean_difference": -0.545, "mean_absolute_difference_as_percent_of_the_mean_size": 79.6, "mean_absolute_difference_in_changes_between_members_as_percent_of_their_mean_size": 4.8}, "r²SCAN against HSE06": {"on_each_member's_sign": {"agree": 1, "disagree": 0, "too_close_to_tell": 1}, "on_each_pair's_order": {"agree": 1, "disagree": 0}, "mean_difference": -0.555, "mean_absolute_difference_as_percent_of_the_mean_size": 81.0, "mean_absolute_difference_in_changes_between_members_as_percent_of_their_mean_size": 4.8}}}]}